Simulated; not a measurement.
{"formula": "K2CoBr6", "space_group": "R-3m", "property": "orbital make-up of the electronic states", "method": {"name": "r²SCAN+U+rVV10 (U = 2.3 eV on Co), with Löwdin's projections of the states", "program": "our DFT code", "known_error": "In our tests on eleven compounds of Cr to Ni, VASP's U, which acts on other orbitals than our DFT code's, gave the d states 1 to 9 points more of the valence edge, in one made the lowest empty state another band's, and moved the d states' centre up by up to 0.4 eV and the anion's p down by up to 0.6 in the five where those were compared, while another choice of orbitals often changes a share by 10 to 60% of itself."}, "notes": ["Our DFT code projects the states on free atoms' orbitals, made orthogonal by Löwdin's method, and our own script averages over energy, so counts and shares are approximate.", "A shell's centre is the mean energy of the middle 80% of its filled states, over all its element's atoms, and its marks are the means around their 10% and 90% points. Its count includes its share of the bonds, so a formally empty shell has one too.", "Energies are from the Fermi level, and states are counted down to −12 eV, or −17 for K 3p and Br 4p. A shell may have gaps between its marks, so its centre is a mean and needn't be a level. Weight in a distant band can pull a mark far out, and the centre too.", "The U lowers the filled states of the shell that it acts on and raises the empty ones, so these figures depend on its size.", "Densities of states are of both spins, and are converged to about 5%, except beside narrow peaks and in dips. Those at the Fermi level are averaged over about 0.1 eV, so beside a steep edge they take in its tail.", "The empty d shell of K isn't projected on, though those of Ca, Sr and Ba are. So the other atoms' figures take in part of that weight, and can read up to about a fifth higher than they would beside one of those three.", "The rest of the states lies in shells that aren't named, such as most elements' outer s, or in no orbital, as between the atoms. Most metals' empty p shells aren't projected on, so their neighbours' counts and shares take in part of that weight.", "These states are calculated without spin–orbit coupling, which would split Br 4p.", "The remaining notes are on the crystal's structure and ground state.", "r²SCAN+U+rVV10 can choose the wrong magnetic order, or give one to a crystal that really has none.", "With a U, an order of the d orbitals can distort a crystal far more than it really does."], "caution": "The crystal's structure or ground state is in some doubt; see the notes after the results.", "values": {"filled_shells": {"K 3p": {"electrons_per_atom": 6.0, "centre_eV": -12.32, "lower_mark_eV": -12.4, "upper_mark_eV": -12.3}, "Co 3d": {"electrons_per_atom": 7.3, "centre_eV": -3.65, "lower_mark_eV": -5.1, "upper_mark_eV": -1.2}, "Br 4p": {"electrons_per_atom": 5.4, "centre_eV": -1.72, "lower_mark_eV": -3.7, "upper_mark_eV": -0.4}}, "states_at_the_fermi_level_per_eV_per_atom": 0.48, "mean_states_per_eV_per_atom_in_ranges_from_the_fermi_level": {"−1.5 to 0 eV": 1.23, "−0.3 to 0 eV": 0.77, "0 to 0.3 eV": 0.25, "0 to 1.5 eV": 0.15}, "shares_at_the_fermi_level_percent": {"Br 4p": 96, "Co 3d": 4, "the rest": 1}, "states_at_the_fermi_level_per_eV_per_atom_of_its_element": {"Co 3d": 0.16, "Br 4p": 0.68}}, "structure": {"cell": {"a": 7.132, "c": 17.355}, "sites": [["K", "6c", 0, 0, 0.2495], ["Co", "3a", 0, 0, 0], ["Br", "18h", 0.1632, 0.8368, 0.0809]], "relaxed_in": "r²SCAN+U+rVV10 (U = 2.3 eV on Co)", "starting_structure": "a calculated one from the Alexandria database"}, "ground_state": {"method": "r²SCAN+U+rVV10", "program": "our DFT code", "energy_above_hull_meV_per_atom": 108, "magnetic_order": "ferromagnetic", "kind_of_order_is_decided_in_this_method": false}, "notes_on_the_results": {"notes": ["Within 1.5 eV of the Fermi level the density of states, per eV and atom and averaged over about 0.1 eV, is highest (1.79) at −0.55 eV. It stays above half of that from −1.88 to −0.23 eV, which reaches beyond those 1.5 eV. Within 1.5 eV of the Fermi level it is lowest (0.000) at +1.35 eV.", "The remaining notes are on the crystal's structure and ground state.", "The crystal's structure is within 0.1 Å of space group Fm-3m.", "The crystal's relaxation began in space group Fm-3m with 9 atoms in the primitive cell, and didn't keep that symmetry.", "The magnetic order is undecided, since the orders that were compared may have ended in different structures or states.", "The electrons with a U may settle in several states, and this is the lowest that a search found in this cell.", "The crystal comes out as a metal with its U, which suits insulators: a U favours moments, and an order of charges or orbitals that would open a gap can be missed."]}, "run_times": {"this_property": ["Our DFT code, r²SCAN+U+rVV10 single point with density of states (9 atoms, 6×6×6 k-mesh, 11×11×11 k-mesh for the density of states, spin-polarised): 50 s on 16 vCPUs (Intel Xeon)."]}}